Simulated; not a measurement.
{"film": "amorphous In–Ga–Zn oxide (In:Ga:Zn = 4:2:3)", "defect": "an oxygen vacancy", "series": "Oxygen vacancies in amorphous In–Ga–Zn oxide (In:Ga:Zn = 4:2:3), from site to site", "method": "Plane-wave PAW DFT in our DFT code, at the one k-point (¼, ¼, ¼) and at the film's own fixed lattice. r²SCAN found the structures, with the middle of a smooth cutoff at 330 eV in the searches and then at 540 eV. HSE06, DD-PBE0 and HISS are single points at those structures, at 510 eV. DD-PBE0 has 1/ε∞ = 0.267 of exact exchange, by the film's calculated ε∞, and HISS is a double range-separated hybrid. An even number of electrons was relaxed without spin, and then tested for a lower magnetic state in r²SCAN, but in the hybrids only at saddles with a narrow gap. \"HSE06, relaxed\" is no single point, but has each structure converged again in HSE06. At each charge DFT relaxed starting structures about the site, and for a full shell that stayed there a learned potential proposed more. The lowest form at the site was taken, which needn't be the lowest in the cell. Where hops were searched, it then settled, step by step, into any lower minimum that it reaches with its electrons kept, either over less than 0.2 eV or, if that minimum is no hop away, by a way no higher than its lowest hop. Values are for the settled form unless they say otherwise. A vacancy lies at that O site of the perfect film which is left over when all O are matched to those by the least movement, so it can move while trapped electrons stay on some of the same metals. An ionised one often settles at another site, and its main level then includes that move. Annealing, which wasn't done, would let an ionised one find lower sites and the glass close up further about it, and so raise its levels. A formation energy has the Fermi level at the conduction edge, counts O from ½O₂ and H from ½H₂ at rest, and has Kumagai and Oba's correction for a charge's images. A level (q/q′) is the Fermi level at which those charges tie. Levels are counted from the same method's conduction edge in the perfect cell, with its atoms at rest, so a negative one is in the gap and a positive one in the band. That edge is at Γ, from a 2×2×2 mesh. Electrons that spread over more than a quarter of the atoms are the band's, and give no value. Atoms' shares and charges, lengths and harmonic wavenumbers are r²SCAN's. A free energy adds the ideal gas and three modes for each atom that comes or goes, and no other change in the film's vibrations or edges. To see whether the glass itself had relaxed, each full shell's form was undone, with any missing O put back in the best of up to 25 holes. A form one hop away wasn't, and may include such a gain. It's the end of one of the lowest few hops, and others may end lower. In, Ga and Zn count as bonded to O within 2.65, 2.35 and 2.5 Å, and to H within 2.45, 2.2 and 2.25. A bond to O is broken or made if it passes that by 0.15 Å on both sides. Coordinates are in Å from the O, the vacant site, the H or the middle of two H.", "film's_making": "The film is modelled by 6 cubic, periodic and stoichiometric cells of 168 atoms, with no surface and no hydrogen of their own. A learned potential cooled each from a melt, at 10 K/ps from 1,900 to 700 K, at no pressure. 2 more of this film's cells were dropped for beginning to crystallise. r²SCAN relaxed the cells to zero pressure, though a cube keeps a shear stress of about 1 GPa, and aged them: it put a vacancy (neutral, and +2) or a proton at each O, or a hydride beside each metal atom, relaxed, undid that and relaxed again, and kept any form that was over 0.04 eV lower with no O–O or metal–metal bond. A wider search can still find lower ones. A sputtered or ALD film isn't made so, and its structure may differ.", "known_errors": "At 34 sites r²SCAN's search was repeated with twice the effort and another seed. Of their 60 forms, 49 kept their energy within 0.05 eV. Seven came out lower, by up to 0.4 eV (about 30% of r²SCAN's gap), and four higher, by up to 0.75. Forms in five compositions were relaxed again in cells eight times as large, in r²SCAN at the lower cutoff and with no new search. Some bare vacancies then gave their electrons to the band, and fell by 0.4 to 1.5 eV (30% of r²SCAN's gap or more), so the small cell can hold forms that a film wouldn't. They were all three neutral ones whose filled level lay within 0.3 eV of the conduction edge, three of 13 from there to 0.7, and seven of nine at +1 within 0.6, but none of 13 deeper forms. With electrons kept at the defect, 39 levels moved by 0.05 eV (root mean square; 4% of that gap), and 81 formation energies by 0.06, but 20 others, in which more than five atoms move over 0.5 Å, by 0.18 (15%). At the same structures, 16 r²SCAN levels differed in VASP by 0.04 eV, and 40 formation energies by 0.07 (root mean squares; 3 and 5% of the gap). From each method's conduction edge, 29 levels lay on average 0.57 eV higher in r²SCAN than in the RPA with G₀W₀'s edge, and 0.40 higher in HSE06 (19 and 14% of G₀W₀'s gap). DD-PBE0's and HISS's differed from the RPA's by 2 and 5% of it (root mean squares), though their gaps are 17% wider. Where the ionised vacancy barely stays at its site, how far it settles depends on the search. ", "lab_check": "We found no measured thermodynamic level or formation energy of this defect in an amorphous film, so those and their trends with composition are unchecked. In crystalline ZnO, each method makes the vacancy deep, with no stable +1 charge, as is observed. Its filled level's depth there was 32% (1.0 eV) less than its absorption peak's energy in HSE06, which misses our bar of 0.8 eV, and 9 to 11% less in DD-PBE0 and HISS. With no bar set, 53 neutral vacancies' filled levels in amorphous InGaZnO₄ were compared with the mean optical depths of states in two sorts of transistor, which were put down to vacancies only by comparison with DFT. On average HSE06's were 17 and 31% too shallow, DD-PBE0's 36 and 13% too deep, and HISS's within 15%. HSE06's gap of amorphous InGaZnO₄ is 21% under measured ones, and DD-PBE0's and HISS's are 8 to 9% over.", "cell": {"atoms": "In32 Ga16 Zn24 O96", "side_Å": 12.93, "film's_density_g/cm³": 6.04}, "site": "cell 2, site 113 (In3), an O that was chosen at random, apart from its cell's others", "that_O_in_the_perfect_film": {"its_metals_(and_how_many_O_each_has)": "In at 2.05 Å (5 O), In at 2.10 Å (5 O), In at 2.11 Å (6 O)", "Bader_charge_e": -1.29, "electron's_potential_energy_over_the_mean_at_O_eV": 0.27, "atoms_within_3.5_Å_xyz": "O 0.00 0.00 0.00; In -0.29 2.00 0.35; In -0.05 -1.13 1.77; In 0.35 -0.81 -1.92; O 1.41 -2.30 -0.68; O 2.06 -0.75 1.89; O -2.27 -1.04 1.61; O -1.51 -1.76 -1.87; Ga 2.69 -1.39 0.30; Zn -2.51 -1.79 -0.17; O -2.04 2.14 -0.90; O 1.80 2.46 0.55; O 0.38 2.94 -1.55; O -1.26 0.62 -3.08; O 1.88 0.40 -2.82; O 3.35 -0.12 -0.81; In 2.54 1.91 -1.35"}, "cell's_gap_eV": {"r²SCAN": 1.25, "HSE06": 2.36, "DD-PBE0": 3.23, "HISS": 3.31, "HSE06, relaxed": 2.39}, "calculated_static_permittivity_in_the_correction": 13.1, "charges": [{"charge": "+2", "starting_structures": "28, of which 5 went to another place or bonding", "film's_change": {"furthest_move": "O by 1.10 Å", "move_over_0.5_Å": "6 O, 1 In and 1 Zn", "bonds_broken": "1 In–O and 1 Ga–O", "bonds_made": "1 In–O, 1 Ga–O and 1 Zn–O"}, "atoms_within_3.5_Å_xyz": "O 0.89 -1.89 -0.34; In 0.27 -0.81 -2.14; In 0.05 -1.31 1.99; O -2.02 -0.80 1.48; In -0.18 2.63 0.49; O -1.80 1.96 -0.77; O 1.83 2.11 0.61; O 2.06 -0.74 1.90; Ga 2.61 -1.39 0.27; O -1.55 -1.69 -1.89; Zn -2.51 -1.75 -0.16; O 1.80 0.45 -2.76; O -1.29 0.65 -3.09; O 3.36 -0.18 -0.83; In 2.57 1.91 -1.34; O 0.48 3.10 -1.52", "formation_energy_eV": {"r²SCAN": 3.24, "HSE06": 3.52, "DD-PBE0": 4.31, "HISS": 4.81, "HSE06, relaxed": 3.58}, "of_which_the_images'_correction_in_r²SCAN_eV": 0.35, "a_lower_form_one_hop_away": {"hop": "the vacancy moves", "barrier_in_r²SCAN_eV": 0.61, "formation_energy_eV": {"r²SCAN": 2.8, "HSE06": 2.96, "DD-PBE0": 3.72, "HISS": 4.01, "HSE06, relaxed": 3.01}}}, {"charge": "+1", "starting_structures": "3, of which 1 gave electrons to the conduction band", "trapped_electrons": {"of_the_highest_filled_level": "In with 4 O has 21% (and gains 0.41 e), In with 5 O has 8% (and gains 0.14 e), In with 5 O has 6% (and gains 0.14 e)", "closest_of_those_metals": "In–In at 3.34 Å, against 3.44 in the perfect film"}, "film's_change": {"furthest_move": "O by 0.57 Å", "move_over_0.5_Å": "1 O"}, "trapped_electrons'_Kohn–Sham_level_eV": {"r²SCAN": -0.53, "HSE06": -1.02, "DD-PBE0": -1.78, "HISS": -1.52, "HSE06, relaxed": -1.03}, "formation_energy_eV": {"r²SCAN": 3.54, "HSE06": 3.58, "DD-PBE0": 4.0, "HISS": 4.39, "HSE06, relaxed": 3.62}, "of_which_the_images'_correction_in_r²SCAN_eV": 0.12}, {"charge": "0", "starting_structures": "38, of which 4 gave electrons to the conduction band", "trapped_electrons": {"of_the_highest_filled_level": "In with 4 O has 21% (and gains 0.75 e), In with 4 O has 10% (and gains 0.30 e)", "closest_of_those_metals": "In–In at 2.94 Å, against 3.44 in the perfect film"}, "film's_change": {"furthest_move": "In by 0.44 Å"}, "atoms_within_3.5_Å_xyz": "In -0.28 1.57 0.36; In -0.08 -1.03 1.72; In 0.35 -0.78 -2.05; O 1.20 -2.08 -0.51; O 2.03 -0.60 1.85; O -2.29 -0.95 1.52; O -1.49 -1.70 -1.84; O -2.03 1.87 -0.95; Ga 2.69 -1.33 0.32; Zn -2.58 -1.81 -0.19; O 0.36 2.74 -1.60; O 1.74 2.74 0.44; O 3.32 -0.08 -0.84; O 1.89 0.40 -2.87; O -1.07 2.70 1.91; O -1.27 0.57 -3.19; In 2.54 1.95 -1.40", "trapped_electrons'_Kohn–Sham_level_eV": {"r²SCAN": -0.66, "HSE06": -1.24, "DD-PBE0": -2.01, "HISS": -1.75, "HSE06, relaxed": -1.2}, "formation_energy_eV": {"r²SCAN": 3.29, "HSE06": 3.08, "DD-PBE0": 3.13, "HISS": 3.49, "HSE06, relaxed": 3.07}}], "level_(+2/0)_from_the_conduction_edge_eV": {"r²SCAN": 0.03, "HSE06": -0.22, "DD-PBE0": -0.59, "HISS": -0.66, "HSE06, relaxed": -0.25}, "that_level_with_the_lower_forms_one_hop_away_eV": {"r²SCAN": 0.25, "HSE06": 0.06, "DD-PBE0": -0.3, "HISS": -0.26, "HSE06, relaxed": 0.03}, "stable_charge_at_the_conduction_edge,_before_any_hop": {"r²SCAN": "+2", "HSE06": "0", "DD-PBE0": "0", "HISS": "0", "HSE06, relaxed": "0"}, "those_methods_agree_on_it": false, "levels_with_every_charge_at_the_chosen_site_eV": {"(+2/+1)": {"r²SCAN": 0.3, "HSE06": 0.06, "DD-PBE0": -0.31, "HISS": -0.42, "HSE06, relaxed": 0.04}, "(+1/0)": {"r²SCAN": -0.25, "HSE06": -0.5, "DD-PBE0": -0.87, "HISS": -0.9, "HSE06, relaxed": -0.54}}, "correlation_energy_U_there,_the_second_electron's_level_less_the_first's_eV": {"r²SCAN": -0.55, "HSE06": -0.56, "DD-PBE0": -0.56, "HISS": -0.48, "HSE06, relaxed": -0.58}, "notes": ["At charge +2, the film doesn't go back once the defect is undone, but in r²SCAN stays 0.12 eV over where it began.", "At charge +1, in r²SCAN, the highest filled level lies over the conduction edge or within 0.6 eV of it, so in a larger cell the band may take its electrons.", "In HSE06 and relaxed HSE06, the other charge is the stable one after that hop."], "note_on_the_runs": "A run of rough relaxations has up to four, with the time of all and the steps of the longest.", "run_times": ["rough r²SCAN relaxations of a search, in our DFT code, 37 runs (167 to 168 atoms): 41 to 541 s each on 8 vCPUs (AMD EPYC).", "relaxations with a learned potential, and not DFT, 2 runs (167 atoms): 8 to 9 s each on one shared H100.", "r²SCAN relaxation and single point, in our DFT code, 5 runs (167 to 168 atoms): 187 to 581 s each on 8 vCPUs (AMD EPYC).", "single points in HSE06, DD-PBE0, HISS, with the search for lower states, in our DFT code, 4 runs (167 to 168 atoms): 38 to 130 s each on one H200.", "HSE06 relaxation and single point, in our DFT code, 4 runs (167 to 168 atoms): 24 to 71 s each on one H200.", "the molecule O₂ in each method, in our DFT code (2 atoms): 291 s on 8 vCPUs (AMD EPYC).", "r²SCAN force constants by finite differences, in our DFT code (168 atoms): 164 s on 8 vCPUs (AMD EPYC).", "single points in r²SCAN, HSE06, DD-PBE0, HISS, with the search for lower states, in our DFT code (168 atoms): 125 s on one H200.", "single points in HSE06, with the search for lower states, in our DFT code (168 atoms): 36 s on one H200."]}